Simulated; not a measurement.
{"formula": "Pt2Zn2Ga", "space_group": "P-3m1", "property": "electric field gradients and quadrupole couplings", "method": {"name": "r²SCAN", "program": "dft", "known_error": "These runs use's own PAW data, which differ from the ground state's."}, "notes": ["The gradients are for atoms at rest. Vzz is the tensor's principal value of largest size. A coupling is the size of eQVzz/h, for the isotope's tabulated quadrupole moment Q (Stone, IAEA, INDC(NDS)-0833, 2021).", "Spin–orbit coupling is left out, which can move the gradients at and beside Pt. In our tests it moved some heavy elements' by next to nothing, and Bi's in Bi₂Se₃ by over half.", "We haven't compared a gradient at Pt with measurement, so the known error doesn't cover it."], "caution": "Some of these results are doubtful; see the notes after them.", "values": {"sites": {"Pt": {"Vzz_1e21_V_per_m2": -6.88, "asymmetry": 0.0, "Vzz_axis": "along c (towards a neighbouring Zn)"}, "Zn": {"Vzz_1e21_V_per_m2": -4.61, "asymmetry": 0.0, "isotope": "67Zn", "quadrupole_coupling_size_MHz": 13.6, "highest_NQR_line_MHz": 4.08}, "Ga": {"Vzz_1e21_V_per_m2": 10.8, "asymmetry": 0.0, "isotope": "69Ga", "quadrupole_coupling_size_MHz": 44.5, "highest_NQR_line_MHz": 22.3}}}, "structure": {"cell": {"a": 4.209, "c": 5.266}, "sites": [["Pt", "2d", "1/3", "2/3", 0.1526], ["Zn", "2d", "1/3", "2/3", 0.6318], ["Ga", "1a", 0, 0, 0]], "relaxed_in": "r²SCAN", "starting_structure": "a calculated one from the Alexandria database"}, "ground_state": {"method": "r²SCAN", "program": "dft", "energy_above_hull_meV_per_atom": 72, "magnetic_order": "none"}, "notes_on_the_results": {"notes": ["At Pt, a coarser mesh of k-points changes the gradient by 8%.", "By Löwdin's projections in the DFT code, Pt's d orbitals hold 9.22 electrons, and dxy + dx²−y² − (dxz + dyz)/2 − dz² is −0.07, with z along the axis of Vzz. These counts move charge from anions to cations, so they compare only between sites with like neighbours, and to about 0.03 electron. A positive imbalance makes Vzz more positive, but uneven p orbitals, which aren't counted, often outweigh it.", "The gradient at Pt is what is left of large parts that cancel.", "At Zn and Ga, a coarser mesh of k-points may change the gradient by up to a quarter, or by 0.04 × 10²¹ V/m² where it is small."]}, "run_times": {"this_property": ["r²SCAN single point with electric field gradients (5 atoms, 5,808 k-points): 81 s on 4 vCPUs (Intel Xeon).", "r²SCAN single point with electric field gradients on a coarser k-mesh as a check (5 atoms, 2,304 k-points): 18 s on 4 vCPUs (Intel Xeon).", "r²SCAN single point (5 atoms, 1,152 k-points): 14 s on 4 vCPUs (AMD EPYC).", "Together these used 7.5 vCPU-minutes."]}}